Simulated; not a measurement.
{"formula": "CaLaAuSe3", "space_group": "P2_1/m", "property": "orbital make-up of the electronic states", "method": {"name": "r²SCAN+rVV10, with Löwdin's projections of the states", "program": "our DFT code", "known_error": "In our tests on 61 crystals, our DFT code and VASP agreed within 0.05 eV on a centre and 1 point on a share nine times in ten, but another choice of orbitals often changes a share by 10 to 60% of itself, and typically moves a centre by 0.1 eV, or by 0.3 for an early metal's d and 0.7 for a metal's p."}, "notes": ["Our DFT code projects the states on free atoms' orbitals, made orthogonal by Löwdin's method, and our own script averages over energy, so counts and shares are approximate.", "A shell's centre is the mean energy of the middle 80% of its filled states, over all its element's atoms, and its marks are the means around their 10% and 90% points. Its count includes its share of the bonds, so a formally empty shell has one too.", "Energies are from the valence-band top, and states are counted down to −12 eV, or −17 for La 5d and Se 4p. A shell may have gaps between its marks, so its centre is a mean and needn't be a level. Weight in a distant band can pull a mark far out, and the centre too.", "The shares of the highest filled and the lowest empty state are means over any states that are degenerate with them. Those within 0.3 eV can differ, since a flatter band nearby can outweigh that state.", "The empty d shell of Ca is projected on for the shares, and not for the counts.", "The d shells of Ca and La are wide enough to take in part of the neighbours' states, so their weight in the filled states can be too high.", "The f shell of La is empty in the free atom, so its count is mixed in from other states, and its weight in the filled states depends much on the projection.", "These states are calculated without spin–orbit coupling, which would split Au 5d and Se 4p, and could mix or swap the make-up of the band edges."], "caution": "Some of these results are doubtful; see the notes after them.", "values": {"filled_shells": {"La 5d": {"electrons_per_atom": 1.9, "centre_eV": null, "lower_mark_eV": null, "upper_mark_eV": -1.6}, "La 4f": {"electrons_per_atom": 0.2, "centre_eV": -1.91, "lower_mark_eV": -3.7, "upper_mark_eV": -1.0}, "Au 5d": {"electrons_per_atom": 9.6, "centre_eV": -4.14, "lower_mark_eV": -5.2, "upper_mark_eV": -2.0}, "Se 4p": {"electrons_per_atom": 4.8, "centre_eV": -2.7, "lower_mark_eV": -4.9, "upper_mark_eV": -1.3}}, "shares_within_0.3_eV_of_the_valence_band_top_percent": {"Se 4p": 61, "Au 5d": 29, "Ca 3d": 4, "La 5d": 2, "La 4f": 1, "the rest": 3}, "shares_within_0.3_eV_of_the_conduction_band_bottom_percent": {"Se 4p": 33, "Ca 3d": 13, "La 5d": 10, "Au 5d": 2, "La 4f": 1, "the rest": 41}, "shares_of_the_highest_filled_state_percent": {"Se 4p": 66, "Au 5d": 29, "Ca 3d": 3, "La 4f": 1, "La 5d": 1, "the rest": 1}, "shares_of_the_lowest_empty_state_percent": {"Se 4p": 30, "Ca 3d": 14, "La 5d": 7, "Au 5d": 2, "La 4f": 1, "the rest": 47}}, "structure": {"cell": {"a": 7.907, "b": 4.137, "c": 9.89, "beta": 103.64}, "sites": [["Ca", "2e", 0.2635, 0.25, 0.2974], ["La", "2e", 0.7052, 0.25, 0.1655], ["Au", "2e", 0.1193, 0.25, 0.5731], ["Se", "2e", 0.0202, 0.25, 0.8109], ["Se", "2e", 0.5766, 0.25, 0.8542], ["Se", "2e", 0.6867, 0.25, 0.468]], "relaxed_in": "r²SCAN+rVV10", "starting_structure": "a calculated one from the Open Quantum Materials Database"}, "ground_state": {"method": "r²SCAN+rVV10", "program": "our DFT code", "energy_above_hull_meV_per_atom": 136, "magnetic_order": "none"}, "notes_on_the_results": {"notes": ["Part of La 5d lies far down, among the s bands, which pull its lower mark down to −11.4 eV, and can pull its centre too, which comes out at −3.67 eV, so neither is given as a value.", "The rest of the states lies in shells that aren't named, such as most elements' outer s, or in no orbital, as between the atoms. At the conduction-band bottom it is so large that the named shells are a poor description. Most metals' empty p shells aren't projected on, so their neighbours' counts and shares take in part of that weight.", "The remaining notes are on the crystal's structure and ground state.", "In r²SCAN+rVV10, a gap as narrow as this crystal's is often half the real one, or less."]}, "run_times": {"this_property": ["Our DFT code, r²SCAN+rVV10 single point with density of states, 2 runs (12 atoms, 180 k-points, 672-point k-mesh for the density of states): 48 to 56 s each on 16 vCPUs (AMD EPYC).", "Of these, the runs added for the analysis of the shells (methods run: r²SCAN+rVV10) used 15 vCPU-minutes.", "Of these, the runs added for the analysis of the band edges (methods run: r²SCAN+rVV10) used 13 vCPU-minutes.", "A calculation may also rest on runs that weren't added for it."]}}